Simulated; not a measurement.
{"formula": "Tl2CdTiO4", "space_group": "Pmn2_1", "property": "orbital make-up of the electronic states", "method": {"name": "r²SCAN+rVV10, with Löwdin's projections of the states", "program": "our DFT code", "known_error": "In our tests on 61 crystals, our DFT code and VASP agreed within 0.05 eV on a centre and 1 point on a share nine times in ten, but another choice of orbitals often changes a share by 10 to 60% of itself, and typically moves a centre by 0.1 eV, or by 0.3 for an early metal's d and 0.7 for a metal's p."}, "notes": ["Our DFT code projects the states on free atoms' orbitals, made orthogonal by Löwdin's method, and our own script averages over energy, so counts and shares are approximate.", "A shell's centre is the mean energy of the middle 80% of its filled states, over all its element's atoms, and its marks are the means around their 10% and 90% points. Its count includes its share of the bonds, so a formally empty shell has one too.", "What a shell has below the lowest energy that is counted, as in the 2s bands of N, O and F, is left out, so its count can be short.", "In our tests against measurement (in arXiv:1505.05245 and arXiv:2007.11150), r²SCAN put the d states of Zn and Cd 1.6 to 3.2 eV too high.", "Energies are from the valence-band top, and states are counted down to −12 eV, or −17 for Tl 6s and Cd 4d. A shell may have gaps between its marks, so its centre is a mean and needn't be a level. Weight in a distant band can pull a mark far out, and the centre too.", "The shares of the highest filled and the lowest empty state are means over any states that are degenerate with them. Those within 0.3 eV can differ, since a flatter band nearby can outweigh that state.", "The rest of the states lies in shells that aren't named, such as most elements' outer s, or in no orbital, as between the atoms. Most metals' empty p shells aren't projected on, so their neighbours' counts and shares take in part of that weight.", "These states are calculated without spin–orbit coupling, which would split Tl 6p.", "The remaining notes are on the crystal's structure and ground state.", "The gap in r²SCAN+rVV10 is typically 20 to 30% too narrow, by our tests."], "values": {"filled_shells": {"Tl 6s": {"electrons_per_atom": 1.7, "centre_eV": -3.62, "lower_mark_eV": -5.8, "upper_mark_eV": -0.6}, "Tl 6p": {"electrons_per_atom": 0.8, "centre_eV": -3.05, "lower_mark_eV": -5.7, "upper_mark_eV": -1.0}, "Cd 4d": {"electrons_per_atom": 9.9, "centre_eV": -7.39, "lower_mark_eV": -7.5, "upper_mark_eV": -5.8}, "Ti 3d": {"electrons_per_atom": 2.1, "centre_eV": -3.23, "lower_mark_eV": -5.2, "upper_mark_eV": -1.7}, "O 2p": {"electrons_per_atom": 5.0, "centre_eV": -2.74, "lower_mark_eV": -5.2, "upper_mark_eV": -1.3}}, "shares_within_0.3_eV_of_the_valence_band_top_percent": {"Tl 6s": 52, "O 2p": 38, "Tl 6p": 6, "Ti 3d": 2, "the rest": 2}, "shares_within_0.3_eV_of_the_conduction_band_bottom_percent": {"Tl 6p": 67, "O 2p": 13, "Ti 3d": 5, "Tl 6s": 2, "the rest": 12}, "shares_of_the_highest_filled_state_percent": {"Tl 6s": 55, "O 2p": 38, "Tl 6p": 4, "Ti 3d": 2, "the rest": 1}, "shares_of_the_lowest_empty_state_percent": {"Tl 6p": 74, "O 2p": 12, "Ti 3d": 4, "the rest": 10}}, "structure": {"cell": {"a": 6.917, "b": 8.012, "c": 5.37}, "sites": [["Tl", "4b", 0.2497, 0.1617, 0], ["Cd", "2a", 0, 0.3744, 0.4804], ["Ti", "2a", 0, 0.6129, 0.9738], ["O", "2a", 0, 0.3916, 0.0669], ["O", "2a", 0, 0.6293, 0.634], ["O", "4b", 0.217, 0.716, 0.0847]], "relaxed_in": "r²SCAN+rVV10", "starting_structure": "a calculated one from the Alexandria database"}, "ground_state": {"method": "r²SCAN+rVV10", "program": "our DFT code", "energy_above_hull_meV_per_atom": 65, "magnetic_order": "none"}, "run_times": {"this_property": ["Our DFT code, r²SCAN+rVV10 single point with density of states (16 atoms, 60 k-points, 616-point k-mesh for the density of states): 58 s on 16 vCPUs (Intel Xeon)."]}}